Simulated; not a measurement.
{"material": "amorphous Ga₁₈S₄₉Se₃₃", "nominal_atomic_percent": {"Ga": 18.0, "S": 49.0, "Se": 33.0}, "how_its_cells_were_made": "A learned potential (a NEP) cooled 6 melts of about 100 atoms (starting temperature 1200 K) at 0.7 K/ps, under 0.3 GPa, and another, PET-MAD, annealed them. VASP, in r²SCAN+rVV10 without spin, then relaxed each glass's atoms and volume at 0 K. The melts were cooled under a load, which was chosen to bring six trial glasses near their measured densities. So fast a quench leaves more disorder than a real glass has, and the composition may really crystallise or unmix.", "cell": "Number 6 of 6. One cell's values scatter about the glass's.", "atoms_in_the_cell": {"Ga": 18, "S": 49, "Se": 33}, "structure": {"method": "A learned potential's quench, last relaxed in r²SCAN+rVV10 by our DFT code.", "cubic_cell_side_angstrom": 13.829, "positions_angstrom": {"Ga": [[2.46, 5.23, 4.09], [5.65, 4.04, 4.21], [1.21, 5.32, 9.09], [0.81, 2.89, 11.58], [12.02, 10.38, 12.57], [3.05, 13.81, 11.44], [9.99, 8.67, 10.53], [1.66, 7.61, 6.52], [4.43, 5.43, 1.29], [4.94, 9.02, 8.31], [13.4, 12.13, 6.84], [4.45, 5.48, 7.29], [13.31, 13.6, 11.47], [7.49, 12.74, 1.17], [13.6, 9.21, 9.42], [1.5, 1.88, 8.86], [10.84, 11.73, 9.24], [3.96, 6.86, 11.0]], "S": [[12.66, 11.26, 0.73], [0.22, 7.23, 8.28], [5.69, 1.05, 5.4], [5.95, 6.51, 13.82], [7.84, 2.09, 1.53], [4.86, 13.11, 10.23], [7.62, 1.89, 8.57], [3.96, 7.61, 6.65], [9.11, 0.58, 1.27], [0.32, 5.1, 11.21], [6.26, 9.63, 1.62], [1.67, 3.37, 3.01], [13.25, 0.54, 13.7], [0.1, 2.86, 4.23], [11.39, 12.36, 11.45], [7.11, 8.25, 8.6], [13.28, 1.67, 10.2], [3.47, 5.22, 9.39], [2.58, 0.24, 7.74], [11.86, 13.24, 7.94], [8.56, 11.79, 9.0], [6.64, 2.33, 13.54], [7.09, 12.59, 12.77], [0.34, 2.36, 13.8], [7.12, 2.45, 5.0], [8.0, 10.67, 2.01], [10.4, 11.79, 3.5], [9.84, 6.18, 13.57], [0.75, 6.41, 4.93], [2.65, 4.72, 13.78], [3.85, 6.68, 3.04], [5.34, 11.5, 12.95], [3.59, 11.46, 2.21], [8.64, 4.49, 13.64], [10.66, 2.91, 7.22], [12.97, 9.67, 2.03], [5.17, 10.91, 7.06], [2.62, 9.73, 2.54], [5.63, 5.7, 11.95], [5.88, 9.57, 13.4], [5.68, 13.61, 2.28], [13.64, 12.91, 3.52], [11.34, 9.52, 8.85], [11.51, 4.65, 7.83], [1.36, 9.9, 6.18], [7.86, 1.71, 12.1], [3.8, 4.03, 5.66], [0.06, 8.16, 1.08], [2.82, 2.24, 10.78]], "Se": [[4.63, 0.58, 8.48], [9.93, 9.3, 12.79], [6.79, 5.16, 7.56], [6.77, 6.17, 4.27], [12.32, 4.28, 3.77], [3.47, 0.45, 13.8], [6.29, 13.05, 4.32], [8.9, 7.22, 1.49], [8.49, 9.67, 5.85], [12.53, 4.06, 0.12], [0.79, 3.65, 7.5], [1.34, 12.18, 11.11], [11.57, 13.65, 3.49], [2.15, 8.89, 0.49], [8.96, 5.28, 4.63], [13.0, 10.0, 5.73], [3.72, 9.1, 10.36], [10.16, 6.91, 3.39], [9.6, 6.35, 10.27], [9.77, 1.83, 8.98], [9.94, 6.22, 7.94], [9.61, 11.68, 5.66], [6.73, 3.72, 9.43], [6.18, 9.92, 5.36], [0.88, 13.5, 5.36], [11.31, 3.27, 1.89], [13.74, 8.94, 11.71], [7.79, 9.9, 9.96], [4.91, 3.23, 2.08], [1.91, 6.45, 12.67], [2.09, 12.8, 1.08], [1.29, 10.9, 8.36], [9.52, 3.31, 11.99]]}}, "density": {"method": "The volume that VASP's r²SCAN+rVV10 gave after the learned potential's quench.", "known_error": "It was about 4% under the measured density in 32 chalcogenide glasses and films.", "g_per_cm3": 3.41}, "thermal_conductivity": {"method": "Calculated by the harmonic theory of Allen and Feldman, in r²SCAN+rVV10 without spin, by our plane-wave PAW DFT code. That relaxed the cell's atoms again at its volume, to 0.003 eV/Å, and found its force constants by perturbation theory, at 420 eV and Γ. They were interpolated to 4×4×4 wavevectors. The long-ranged forces of the Born charges are left out in this cell, where the filled and empty levels at that k-point, which may be a defect's, lie within 0.5 eV, and the levels there are smeared by 0.05 eV. A mode's diffusivity sums its couplings to the others by the heat flux, and we gave that sum's delta function a Gaussian's standard deviation of 0.51 meV, which is four spacings of the lower half of the modes. The modes have Bose–Einstein statistics, and the structure is frozen at every temperature. Anharmonicity, the long free paths of sound waves, any electrons' heat and a film's interfaces are left out.", "known_error": "It usually reads low, and it failed its check on changes. For about 35 chalcogenide glasses and films at room temperature, it gave a median of about 0.75 of the measured value, and 0.6 to 1.15 for eight in ten. Most bulk selenides read about 0.7, as did Ge₂Sb₂Te₅, the best-measured film, while one laboratory's films and two Te-rich glasses mostly read high. It followed the changes among bulk Ge–Ga–Se glasses, but among like tellurides it did worse than assuming none. Other temperatures are unchecked, and many such glasses soften or crystallise below 600 K.", "at_300_k_w_per_m_k": 0.165, "along_x_y_and_z_at_300_k_w_per_m_k": [0.143, 0.181, 0.171], "by_temperature_w_per_m_k": {"100 K": 0.145, "150 K": 0.156, "200 K": 0.161, "250 K": 0.164, "300 K": 0.165, "400 K": 0.167, "500 K": 0.168, "600 K": 0.168}}, "run_times": ["r²SCAN+rVV10 relaxation, perturbation theory and Allen–Feldman sums in our DFT code (100 atoms): 2,112 s on 16 vCPUs (AMD EPYC)."]}